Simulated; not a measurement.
{"formula": "EuNpO4", "space_group": "R-3m", "property": "band gap", "method": {"name": "HSE06, without phonons or spin–orbit coupling", "program": "dft", "known_error": "We have no test on such magnets, and in our tests on four magnetic dioxides of actinides HSE06 missed the measured gap by 0.3 eV on average."}, "notes": ["The least direct gap is taken within one spin.", "HSE06 with spin–orbit coupling isn't set up here for magnets.", "Spin–orbit coupling, which is left out, splits a partly filled f shell, and may change this gap markedly.", "Coordinates of k are in the reciprocal axes of the conventional cell.", "The remaining notes are on the crystal's structure and ground state.", "r²SCAN can make the volume of a compound of divalent Eu 5% too small. It also binds trivalent Eu too weakly, by about 0.6 eV for each Eu atom beyond its usual error, in our test against measurement.", "A partly filled 5f shell has several states in r²SCAN, and a calculation can end in one that is up to 0.1 eV per atom above the lowest, with another gap and another ranking of the magnetic orders.", "The ground state's moments on neptunium are the spins alone, without the orbital moments that spin–orbit coupling brings. The real moments on neptunium, and their order, may be quite different, or they may vanish.", "r²SCAN can give a metal moments that are too large, or that the real one lacks, and can choose the wrong order."], "caution": "The crystal's structure or ground state is in some doubt; see the notes after the results.", "structure": {"cell": {"a": 3.895, "c": 17.942}, "sites": [["Eu", "3a", 0, 0, 0], ["Np", "3b", 0, 0, 0.5], ["O", "6c", 0, 0, 0.1334], ["O", "6c", 0, 0, 0.384]], "relaxed_in": "r²SCAN", "starting_structure": "a calculated one, made by putting other elements into a structure from the Materials Project or the Crystallography Open Database and relaxing it with the learned potential PET-OMat"}, "values": {"band_gap_eV": 2.23, "gap_type": "indirect, but nearly direct", "valence_top_at": "Γ", "conduction_bottom_at": "zone-boundary point k = (0, 0.5, 1)", "least_direct_gap_eV": 2.24, "least_direct_gap_at": "Γ", "band_gap_with_spin_orbit_eV": null}, "ground_state": {"method": "r²SCAN", "program": "dft", "energy_above_hull_meV_per_atom": 0, "band_gap_eV": 0.0, "band_gap_with_spin_orbit_eV": 0.0, "magnetic_order": "ferromagnetic", "kind_of_order_is_decided_in_this_method": false}, "notes_on_the_results": {"notes": ["Both edges belong to the majority spin.", "The structure was relaxed as a metal's, since r²SCAN leaves it no gap.", "The remaining notes are on the crystal's structure and ground state.", "Its Eu has a moment of about 6 μB, which marks it as trivalent, or nearly so. The real trivalent ion has no moment in its ground state, since its orbital moment, which is left out here, cancels its spin. r²SCAN also puts its one empty majority-spin 4f level at or just above the Fermi level, which closes any real gap or makes it far too narrow.", "The magnetic order is undecided, since an order that lay near or below parallel spins in rougher runs has no final run on this structure.", "A distortion to a lower symmetry strains the crystal by up to 0.9% and shifts atoms by up to 0.06 Å, which is averaged out in the structure that is given.", "r²SCAN puts europium's filled 4f states too high, which often closes a gap, and then makes its magnetic order unreliable. In that functional the crystal's electrons nearly fill whole bands, so the real one may well be a semiconductor. r²SCAN puts the filled 5f levels of neptunium too high and the empty ones too low, which can close a gap, and then makes its magnetic order unreliable. Such salts are usually insulators, so the real crystal may well have a gap."]}, "run_times": {"this_property": ["HSE06 single point with band energies, 2 runs (6 atoms, 224 k-points, bands at 14 k-points, spin-polarised): 7.7 to 32 min each on 16 vCPUs.", "PBEsol+U single point, 3 runs (6 atoms, 32 k-points, spin-polarised): 16 s to 2.0 min each on 4 vCPUs, summing to 2.8 min.", "PBEsol+U search for the lowest filling of the orbitals (6 atoms, 32 k-points, spin-polarised, light settings): 33 s on 4 vCPUs (Intel Xeon Platinum 8375C).", "Together these used 11 vCPU-hours."]}}